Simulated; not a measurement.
{"material": "amorphous Ga₀.₆Sr₀.₄O₁.₃ on 4H-SiC", "family": "amorphous insulators on GaN and silicon carbide", "design": {"channel": "4H-SiC", "host": "Ga", "guest": "Sr", "share": 0.4, "nitrogen": 0}, "what": "one periodic stack of amorphous Ga₀.₆Sr₀.₄O₁.₃ and 4H-SiC(0001), with two interfaces", "formula": "Ga28Sr19C120H24O73Si120", "method": "Quenched from the melt with the learned potential PET-MAD, and partly relaxed in r²SCAN with the channel's inner planes held. The barriers use this stack's line-up, HSE06 edges for the channel, and dielectric-dependent PBE0 edges for the vibrating glass. The channel is two mirrored halves, whose backs are capped with hydrogen and face each other across a gap.", "check_against_measurements": {"summary": "Barriers for holes were compared with 18 photoemission values from three groups, mostly of simple oxides on GaN. A change of insulator within one group's values was 0.63 eV off, against 1.03 eV for predicting no change, but among the metal oxides alone it was hardly better than predicting no change. Barriers for electrons failed the same check (1.6 eV off, no better than no change), and oxynitrides, the interface's own dipole and the other properties are unchecked.", "properties": {"barrier for holes": {"bar": "missed, with an error in a change of 0.63 eV, where 0.5 was allowed and predicting no change gives 1.03", "least_change_taken_as_resolved": "0.65 eV"}}, "failed": {"barrier for electrons": "an error in a change of 1.63 eV, against a bar of 0.50 and 1.60 for predicting no change"}}, "known_limit": "Against 12 measured cases on GaN and SiC, ten of this method's conduction edges were within about 0.8 eV, as often high as low. MgO's was about 3 eV too low, and that of an oxide of Al and Ti 1.5 eV too high. So a change in the barrier for electrons between insulators was no better than predicting none.", "caveats": ["By our own rule, a cell is partly crystallised if its cations' strongest Bragg peak is over half a perfect crystal's. Glassy ones have 0.15 to 0.4 of it, and some lie between.", "The hybrid's gaps of these glasses can miss those of real films by about 2 eV either way. Silica's is 9.9 eV against a measured 8.9 (Afanas'ev and Stesmans, 2000), and MgO's barriers on GaN are 2.3 eV for holes and 0.1 for electrons, against a measured 1.2 and 2.8 (Supardan and colleagues, 2019)."], "quench_ps": 13.8, "partly_crystallised": false, "strongest_bragg_peak_of_the_cations": 0.2, "barriers_ev": {"electrons": 0.005, "holes": 1.868}, "r2scan_gap_at_one_k_point_ev": 1.401, "largest_force_left_ev_angstrom": 0.285, "structure_from_learned_potential": {"lattice_angstrom": [[9.228, 5.328, 0.0], [-9.228, 5.328, 0.0], [0.0, 0.0, 48.155]], "sites_fractional": [["Si", 0.9999, 0.4994, 0.57], ["Si", 0.1687, 0.8349, 0.5682], ["Si", 0.9954, 0.9961, 0.5687], ["Si", 0.1655, 0.335, 0.5686], ["Si", 0.3375, 0.672, 0.5711], ["Si", 0.3312, 0.1662, 0.5688], ["Si", 0.499, 0.4993, 0.5689], ["Si", 0.6665, 0.8363, 0.5699], ["Si", 0.499, 0.9988, 0.5694], ["Si", 0.6659, 0.3301, 0.5693], ["Si", 0.8323, 0.6652, 0.5678], ["Si", 0.8347, 0.1647, 0.5708], ["C", 0.1678, 0.6662, 0.5568], ["C", 0.3337, 0.0014, 0.5558], ["C", 0.1638, 0.1658, 0.5559], ["C", 0.3337, 0.5025, 0.5569], ["C", 0.5004, 0.8339, 0.556], ["C", 0.4997, 0.3326, 0.5562], ["C", 0.6663, 0.6675, 0.5565], ["C", 0.8324, 0.9988, 0.5559], ["C", 0.6671, 0.1656, 0.5567], ["C", 0.8328, 0.4983, 0.5561], ["C", 0.9991, 0.8317, 0.5558], ["C", 0.9993, 0.3344, 0.5565], ["Si", 0.1671, 0.6662, 0.5173], ["Si", 0.3336, 0.0003, 0.5167], ["Si", 0.1658, 0.1665, 0.5168], ["Si", 0.3333, 0.5009, 0.5172], ["Si", 0.5, 0.8334, 0.517], ["Si", 0.5, 0.333, 0.5169], ["Si", 0.6665, 0.6671, 0.5169], ["Si", 0.8329, 0.9999, 0.517], ["Si", 0.6668, 0.1664, 0.5173], ["Si", 0.8333, 0.4994, 0.5168], ["Si", 0.9996, 0.833, 0.5166], ["Si", 0.9996, 0.3336, 0.5172], ["C", 0.1667, 0.5, 0.5038], ["C", 0.3333, 0.8333, 0.5038], ["C", 0.1667, 1.0, 0.5038], ["C", 0.3333, 0.3333, 0.5038], ["C", 0.5, 0.6667, 0.5038], ["C", 0.5, 0.1667, 0.5038], ["C", 0.6667, 0.5, 0.5038], ["C", 0.8333, 0.8333, 0.5038], ["C", 0.6667, 1.0, 0.5038], ["C", 0.8333, 0.3333, 0.5038], ["C", 0.0, 0.6667, 0.5038], ["C", 0.0, 0.1667, 0.5038], ["Si", 0.1667, 0.5, 0.4645], ["Si", 0.3333, 0.8333, 0.4645], ["Si", 0.1667, 1.0, 0.4645], ["Si", 0.3333, 0.3333, 0.4645], ["Si", 0.5, 0.6667, 0.4645], ["Si", 0.5, 0.1667, 0.4645], ["Si", 0.6667, 0.5, 0.4645], ["Si", 0.8333, 0.8333, 0.4645], ["Si", 0.6667, 1.0, 0.4645], ["Si", 0.8333, 0.3333, 0.4645], ["Si", 0.0, 0.6667, 0.4645], ["Si", 0.0, 0.1667, 0.4645], ["C", 0.1667, 0.6667, 0.4514], ["C", 0.3333, 0.0, 0.4514], ["C", 0.1667, 0.1667, 0.4514], ["C", 0.3333, 0.5, 0.4514], ["C", 0.5, 0.8333, 0.4514], ["C", 0.5, 0.3333, 0.4514], ["C", 0.6667, 0.6667, 0.4514], ["C", 0.8333, 0.0, 0.4514], ["C", 0.6667, 0.1667, 0.4514], ["C", 0.8333, 0.5, 0.4514], ["C", 0.0, 0.8333, 0.4514], ["C", 0.0, 0.3333, 0.4514], ["Si", 0.1667, 0.6667, 0.4122], ["Si", 0.3333, 0.0, 0.4122], ["Si", 0.1667, 0.1667, 0.4122], ["Si", 0.3333, 0.5, 0.4122], ["Si", 0.5, 0.8333, 0.4122], ["Si", 0.5, 0.3333, 0.4122], ["Si", 0.6667, 0.6667, 0.4122], ["Si", 0.8333, 0.0, 0.4122], ["Si", 0.6667, 0.1667, 0.4122], ["Si", 0.8333, 0.5, 0.4122], ["Si", 0.0, 0.8333, 0.4122], ["Si", 0.0, 0.3333, 0.4122], ["C", 1.0, 0.5, 0.3993], ["C", 0.1667, 0.8333, 0.3993], ["C", 0.0, 0.0, 0.3993], ["C", 0.1667, 0.3333, 0.3993], ["C", 0.3333, 0.6667, 0.3993], ["C", 0.3333, 0.1667, 0.3993], ["C", 0.5, 0.5, 0.3993], ["C", 0.6667, 0.8333, 0.3993], ["C", 0.5, 1.0, 0.3993], ["C", 0.6667, 0.3333, 0.3993], ["C", 0.8333, 0.6667, 0.3993], ["C", 0.8333, 0.1667, 0.3993], ["Si", 1.0, 0.5, 0.3599], ["Si", 0.1667, 0.8333, 0.3599], ["Si", 0.0, 0.0, 0.3599], ["Si", 0.1667, 0.3333, 0.3599], ["Si", 0.3333, 0.6667, 0.3599], ["Si", 0.3333, 0.1667, 0.3599], ["Si", 0.5, 0.5, 0.3599], ["Si", 0.6667, 0.8333, 0.3599], ["Si", 0.5, 1.0, 0.3599], ["Si", 0.6667, 0.3333, 0.3599], ["Si", 0.8333, 0.6667, 0.3599], ["Si", 0.8333, 0.1667, 0.3599], ["C", 0.1667, 0.6667, 0.3468], ["C", 0.3333, 0.0, 0.3468], ["C", 0.1667, 0.1667, 0.3468], ["C", 0.3333, 0.5, 0.3468], ["C", 0.5, 0.8333, 0.3468], ["C", 0.5, 0.3333, 0.3468], ["C", 0.6667, 0.6667, 0.3468], ["C", 0.8333, 0.0, 0.3468], ["C", 0.6667, 0.1667, 0.3468], ["C", 0.8333, 0.5, 0.3468], ["C", 0.0, 0.8333, 0.3468], ["C", 0.0, 0.3333, 0.3468], ["H", 0.1667, 0.6667, 0.3246], ["H", 0.3333, 0.0, 0.3246], ["H", 0.1667, 0.1667, 0.3246], ["H", 0.3333, 0.5, 0.3246], ["H", 0.5, 0.8333, 0.3246], ["H", 0.5, 0.3333, 0.3246], ["H", 0.6667, 0.6667, 0.3246], ["H", 0.8333, 0.0, 0.3246], ["H", 0.6667, 0.1667, 0.3246], ["H", 0.8333, 0.5, 0.3246], ["H", 0.0, 0.8333, 0.3246], ["H", 0.0, 0.3333, 0.3246], ["Si", 0.0051, 0.5092, 0.0006], ["Si", 0.1686, 0.8396, 0.0026], ["Si", 0.9979, 0.0022, 0.0007], ["Si", 0.166, 0.3333, 0.0008], ["Si", 0.339, 0.6704, 0.9985], ["Si", 0.3305, 0.168, 0.9984], ["Si", 0.5014, 0.5012, 0.0077], ["Si", 0.6687, 0.841, 0.998], ["Si", 0.4983, 0.0012, 0.9972], ["Si", 0.6732, 0.3398, 0.9973], ["Si", 0.8356, 0.6692, 0.9996], ["Si", 0.8359, 0.173, 0.9996], ["C", 0.1728, 0.672, 0.0133], ["C", 0.3364, 0.0071, 0.0131], ["C", 0.1669, 0.1686, 0.0131], ["C", 0.3334, 0.5006, 0.0131], ["C", 0.5018, 0.8366, 0.0123], ["C", 0.5013, 0.3334, 0.0121], ["C", 0.6679, 0.6705, 0.0123], ["C", 0.8334, 0.0047, 0.0129], ["C", 0.667, 0.1699, 0.0115], ["C", 0.8355, 0.5042, 0.0129], ["C", 0.9978, 0.8355, 0.0142], ["C", 0.003, 0.3391, 0.0133], ["Si", 0.1682, 0.6678, 0.0523], ["Si", 0.3345, 0.0016, 0.0521], ["Si", 0.1664, 0.1663, 0.0523], ["Si", 0.3326, 0.5003, 0.053], ["Si", 0.5004, 0.8348, 0.0515], ["Si", 0.5003, 0.3319, 0.0525], ["Si", 0.6676, 0.6683, 0.0527], ["Si", 0.8327, 0.0009, 0.052], ["Si", 0.6666, 0.1669, 0.0512], ["Si", 0.8339, 0.5004, 0.052], ["Si", 0.9994, 0.8334, 0.0527], ["Si", 0.9999, 0.3338, 0.0524], ["C", 0.1667, 0.5, 0.0652], ["C", 0.3333, 0.8333, 0.0652], ["C", 0.1667, 1.0, 0.0652], ["C", 0.3333, 0.3333, 0.0652], ["C", 0.5, 0.6667, 0.0652], ["C", 0.5, 0.1667, 0.0652], ["C", 0.6667, 0.5, 0.0652], ["C", 0.8333, 0.8333, 0.0652], ["C", 0.6667, 1.0, 0.0652], ["C", 0.8333, 0.3333, 0.0652], ["C", 0.0, 0.6667, 0.0652], ["C", 0.0, 0.1667, 0.0652], ["Si", 0.1667, 0.5, 0.1046], ["Si", 0.3333, 0.8333, 0.1046], ["Si", 0.1667, 1.0, 0.1046], ["Si", 0.3333, 0.3333, 0.1046], ["Si", 0.5, 0.6667, 0.1046], ["Si", 0.5, 0.1667, 0.1046], ["Si", 0.6667, 0.5, 0.1046], ["Si", 0.8333, 0.8333, 0.1046], ["Si", 0.6667, 1.0, 0.1046], ["Si", 0.8333, 0.3333, 0.1046], ["Si", 0.0, 0.6667, 0.1046], ["Si", 0.0, 0.1667, 0.1046], ["C", 0.1667, 0.6667, 0.1177], ["C", 0.3333, 0.0, 0.1177], ["C", 0.1667, 0.1667, 0.1177], ["C", 0.3333, 0.5, 0.1177], ["C", 0.5, 0.8333, 0.1177], ["C", 0.5, 0.3333, 0.1177], ["C", 0.6667, 0.6667, 0.1177], ["C", 0.8333, 0.0, 0.1177], ["C", 0.6667, 0.1667, 0.1177], ["C", 0.8333, 0.5, 0.1177], ["C", 0.0, 0.8333, 0.1177], ["C", 0.0, 0.3333, 0.1177], ["Si", 0.1667, 0.6667, 0.1569], ["Si", 0.3333, 0.0, 0.1569], ["Si", 0.1667, 0.1667, 0.1569], ["Si", 0.3333, 0.5, 0.1569], ["Si", 0.5, 0.8333, 0.1569], ["Si", 0.5, 0.3333, 0.1569], ["Si", 0.6667, 0.6667, 0.1569], ["Si", 0.8333, 0.0, 0.1569], ["Si", 0.6667, 0.1667, 0.1569], ["Si", 0.8333, 0.5, 0.1569], ["Si", 0.0, 0.8333, 0.1569], ["Si", 0.0, 0.3333, 0.1569], ["C", 1.0, 0.5, 0.1698], ["C", 0.1667, 0.8333, 0.1698], ["C", 0.0, 0.0, 0.1698], ["C", 0.1667, 0.3333, 0.1698], ["C", 0.3333, 0.6667, 0.1698], ["C", 0.3333, 0.1667, 0.1698], ["C", 0.5, 0.5, 0.1698], ["C", 0.6667, 0.8333, 0.1698], ["C", 0.5, 1.0, 0.1698], ["C", 0.6667, 0.3333, 0.1698], ["C", 0.8333, 0.6667, 0.1698], ["C", 0.8333, 0.1667, 0.1698], ["Si", 1.0, 0.5, 0.2091], ["Si", 0.1667, 0.8333, 0.2091], ["Si", 0.0, 0.0, 0.2091], ["Si", 0.1667, 0.3333, 0.2091], ["Si", 0.3333, 0.6667, 0.2091], ["Si", 0.3333, 0.1667, 0.2091], ["Si", 0.5, 0.5, 0.2091], ["Si", 0.6667, 0.8333, 0.2091], ["Si", 0.5, 1.0, 0.2091], ["Si", 0.6667, 0.3333, 0.2091], ["Si", 0.8333, 0.6667, 0.2091], ["Si", 0.8333, 0.1667, 0.2091], ["C", 0.1667, 0.6667, 0.2222], ["C", 0.3333, 0.0, 0.2222], ["C", 0.1667, 0.1667, 0.2222], ["C", 0.3333, 0.5, 0.2222], ["C", 0.5, 0.8333, 0.2222], ["C", 0.5, 0.3333, 0.2222], ["C", 0.6667, 0.6667, 0.2222], ["C", 0.8333, 0.0, 0.2222], ["C", 0.6667, 0.1667, 0.2222], ["C", 0.8333, 0.5, 0.2222], ["C", 0.0, 0.8333, 0.2222], ["C", 0.0, 0.3333, 0.2222], ["H", 0.1667, 0.6667, 0.2445], ["H", 0.3333, 0.0, 0.2445], ["H", 0.1667, 0.1667, 0.2445], ["H", 0.3333, 0.5, 0.2445], ["H", 0.5, 0.8333, 0.2445], ["H", 0.5, 0.3333, 0.2445], ["H", 0.6667, 0.6667, 0.2445], ["H", 0.8333, 0.0, 0.2445], ["H", 0.6667, 0.1667, 0.2445], ["H", 0.8333, 0.5, 0.2445], ["H", 0.0, 0.8333, 0.2445], ["H", 0.0, 0.3333, 0.2445], ["O", 0.1641, 0.833, 0.6022], ["Sr", 0.7855, 0.2521, 0.6408], ["O", 0.7947, 0.5673, 0.8227], ["O", 0.5835, 0.2448, 0.8266], ["O", 0.8831, 0.6967, 0.7071], ["O", 0.0153, 0.3877, 0.7344], ["O", 0.082, 0.7319, 0.8217], ["O", 0.148, 0.6424, 0.6969], ["O", 0.467, 0.8383, 0.7098], ["O", 0.0863, 0.1315, 0.9149], ["O", 0.3838, 0.0791, 0.69], ["O", 0.6803, 0.1336, 0.8996], ["O", 0.7026, 0.4351, 0.747], ["Ga", 0.3886, 0.5055, 0.8279], ["Sr", 0.5728, 0.8032, 0.7653], ["Sr", 0.2534, 0.7402, 0.8527], ["O", 0.0651, 0.0273, 0.7087], ["O", 0.6651, 0.8414, 0.6039], ["Ga", 0.0433, 0.426, 0.6969], ["O", 0.6762, 0.5273, 0.655], ["O", 0.0403, 0.7959, 0.9189], ["Sr", 0.5274, 0.6459, 0.9349], ["O", 0.3689, 0.3895, 0.919], ["O", 0.6665, 0.3357, 0.6038], ["Ga", 0.2586, 0.0725, 0.7208], ["Ga", 0.355, 0.4463, 0.7153], ["Ga", 0.5623, 0.7559, 0.6896], ["Sr", 0.1369, 0.9767, 0.8839], ["Sr", 0.3357, 0.4983, 0.6385], ["O", 0.6782, 0.8423, 0.9649], ["O", 0.7614, 0.8976, 0.691], ["Ga", 0.9463, 0.5818, 0.8004], ["Ga", 0.393, 0.1962, 0.8343], ["O", 0.3329, 0.223, 0.868], ["Ga", 0.1329, 0.2005, 0.6863], ["O", 0.3249, 0.4398, 0.7531], ["O", 0.9606, 0.2155, 0.6827], ["Sr", 0.6262, 0.3899, 0.6977], ["O", 0.2536, 0.123, 0.7603], ["Ga", 0.0122, 0.6744, 0.6184], ["O", 0.8325, 0.6574, 0.6031], ["Ga", 0.4711, 0.3925, 0.8862], ["O", 0.8555, 0.1915, 0.9657], ["Ga", 0.2262, 0.2363, 0.94], ["O", 0.3465, 0.6541, 0.9654], ["O", 0.3545, 0.3208, 0.8106], ["Sr", 0.6067, 0.4652, 0.7909], ["Ga", 0.5092, 0.0124, 0.6909], ["O", 0.1621, 0.3319, 0.966], ["Ga", 0.0422, 0.3519, 0.8193], ["O", 0.3541, 0.6851, 0.6053], ["Ga", 0.9302, 0.6862, 0.8496], ["Sr", 0.812, 0.8177, 0.6427], ["O", 0.6388, 0.4076, 0.8971], ["Ga", 0.0053, 0.8464, 0.9516], ["O", 0.3295, 0.0055, 0.8256], ["O", 0.5333, 0.5949, 0.7082], ["O", 0.9826, 0.5861, 0.8729], ["O", 0.9961, 0.9923, 0.6032], ["Ga", 0.879, 0.8982, 0.7237], ["Sr", 0.2069, 0.8916, 0.7818], ["O", 0.3194, 0.2653, 0.7061], ["O", 0.5487, 0.9983, 0.6539], ["Sr", 0.7833, 0.3272, 0.8626], ["Ga", 0.1624, 0.4734, 0.7593], ["O", 0.2465, 0.904, 0.7334], ["Ga", 0.655, 0.4865, 0.6195], ["O", 0.8412, 0.6801, 0.9657], ["O", 0.0268, 0.7569, 0.6518], ["O", 0.1687, 0.3314, 0.6029], ["O", 0.0139, 0.5144, 0.9667], ["O", 0.4827, 0.9933, 0.9641], ["Ga", 0.9844, 0.6474, 0.6835], ["O", 0.9001, 0.4475, 0.6779], ["O", 0.9966, 0.5075, 0.6047], ["Sr", 0.2672, 0.7796, 0.935], ["O", 0.9523, 0.2396, 0.8483], ["Ga", 0.5423, 0.9605, 0.8857], ["O", 0.5286, 0.7316, 0.6526], ["O", 0.5776, 0.0174, 0.7852], ["O", 0.1608, 0.8474, 0.9694], ["O", 0.4881, 0.9885, 0.603], ["Sr", 0.3142, 0.0063, 0.6402], ["Ga", 0.5276, 0.0467, 0.8191], ["Sr", 0.779, 0.2356, 0.76], ["O", 0.5424, 0.9319, 0.8466], ["O", 0.3158, 0.1629, 0.6027], ["Ga", 0.5203, 0.8565, 0.6246], ["O", 0.9261, 0.4027, 0.7994], ["Ga", 0.2707, 0.7558, 0.7242], ["O", 0.5053, 0.4975, 0.6031], ["Sr", 0.871, 0.5338, 0.922], ["Sr", 0.5285, 0.1848, 0.9304], ["O", 0.8427, 0.1631, 0.6036], ["Sr", 0.6713, 0.7858, 0.8513], ["Sr", 0.1426, 0.3356, 0.8816], ["O", 0.9897, 0.6638, 0.7662], ["O", 0.326, 0.1797, 0.9644], ["O", 0.2185, 0.4252, 0.6881], ["Ga", 0.0113, 0.3574, 0.95], ["O", 0.4673, 0.5307, 0.8634], ["O", 0.1853, 0.1653, 0.6524], ["Ga", 0.2495, 0.2715, 0.7759], ["O", 0.0108, 0.3937, 0.9144], ["O", 0.7884, 0.767, 0.7521], ["Ga", 0.1478, 0.1608, 0.6162], ["O", 0.911, 0.8369, 0.8601], ["Sr", 0.8079, 0.0268, 0.9267], ["Ga", 0.8065, 0.0893, 0.7043], ["O", 0.1087, 0.3176, 0.7855], ["O", 0.9986, 0.0005, 0.9666], ["O", 0.2783, 0.6716, 0.7575], ["O", 0.3541, 0.918, 0.8934], ["O", 0.6814, 0.1607, 0.7051], ["O", 0.6767, 0.3555, 0.9644], ["O", 0.5921, 0.8267, 0.8998], ["Ga", 0.8401, 0.6281, 0.7433], ["O", 0.218, 0.5017, 0.8348], ["O", 0.531, 0.6433, 0.8066], ["O", 0.8223, 0.0332, 0.7392]]}, "structure_after_r2scan": {"lattice_angstrom": [[9.228, 5.328, 0.0], [-9.228, 5.328, 0.0], [0.0, 0.0, 48.155]], "sites_fractional": [["Si", 0.9986, 0.4976, 0.5697], ["Si", 0.1672, 0.8332, 0.5683], ["Si", 0.9943, 0.9946, 0.5685], ["Si", 0.1644, 0.333, 0.5687], ["Si", 0.3358, 0.6696, 0.5709], ["Si", 0.3305, 0.1649, 0.5687], ["Si", 0.4979, 0.4979, 0.5687], ["Si", 0.6655, 0.8348, 0.5696], ["Si", 0.4981, 0.9973, 0.5693], ["Si", 0.6647, 0.3287, 0.5689], ["Si", 0.8303, 0.6633, 0.5677], ["Si", 0.8338, 0.1635, 0.5705], ["C", 0.1668, 0.665, 0.5568], ["C", 0.3327, 0.9998, 0.556], ["C", 0.1631, 0.1644, 0.5559], ["C", 0.3323, 0.5006, 0.5569], ["C", 0.4993, 0.8324, 0.556], ["C", 0.4986, 0.3313, 0.5561], ["C", 0.6651, 0.6662, 0.5564], ["C", 0.8316, 0.9976, 0.5558], ["C", 0.6661, 0.1642, 0.5567], ["C", 0.8316, 0.4972, 0.556], ["C", 0.9977, 0.83, 0.5559], ["C", 0.9987, 0.3329, 0.5565], ["Si", 0.167, 0.666, 0.5172], ["Si", 0.3334, 1.0, 0.5168], ["Si", 0.1656, 0.1662, 0.5168], ["Si", 0.3331, 0.5005, 0.5172], ["Si", 0.4998, 0.8331, 0.517], ["Si", 0.4997, 0.3327, 0.5168], ["Si", 0.6664, 0.6669, 0.5169], ["Si", 0.8328, 0.9996, 0.5169], ["Si", 0.6666, 0.1661, 0.5173], ["Si", 0.8331, 0.4992, 0.5168], ["Si", 0.9994, 0.8327, 0.5166], ["Si", 0.9996, 0.3334, 0.5172], ["C", 0.1667, 0.5, 0.5038], ["C", 0.3333, 0.8333, 0.5038], ["C", 0.1667, 1.0, 0.5038], ["C", 0.3333, 0.3333, 0.5038], ["C", 0.5, 0.6667, 0.5038], ["C", 0.5, 0.1667, 0.5038], ["C", 0.6667, 0.5, 0.5038], ["C", 0.8333, 0.8333, 0.5038], ["C", 0.6667, 1.0, 0.5038], ["C", 0.8333, 0.3333, 0.5038], ["C", 0.0, 0.6667, 0.5038], ["C", 0.0, 0.1667, 0.5038], ["Si", 0.1667, 0.5, 0.4645], ["Si", 0.3333, 0.8333, 0.4645], ["Si", 0.1667, 1.0, 0.4645], ["Si", 0.3333, 0.3333, 0.4645], ["Si", 0.5, 0.6667, 0.4645], ["Si", 0.5, 0.1667, 0.4645], ["Si", 0.6667, 0.5, 0.4645], ["Si", 0.8333, 0.8333, 0.4645], ["Si", 0.6667, 1.0, 0.4645], ["Si", 0.8333, 0.3333, 0.4645], ["Si", 0.0, 0.6667, 0.4645], ["Si", 0.0, 0.1667, 0.4645], ["C", 0.1667, 0.6667, 0.4514], ["C", 0.3333, 0.0, 0.4514], ["C", 0.1667, 0.1667, 0.4514], ["C", 0.3333, 0.5, 0.4514], ["C", 0.5, 0.8333, 0.4514], ["C", 0.5, 0.3333, 0.4514], ["C", 0.6667, 0.6667, 0.4514], ["C", 0.8333, 0.0, 0.4514], ["C", 0.6667, 0.1667, 0.4514], ["C", 0.8333, 0.5, 0.4514], ["C", 0.0, 0.8333, 0.4514], ["C", 0.0, 0.3333, 0.4514], ["Si", 0.1667, 0.6667, 0.4122], ["Si", 0.3333, 0.0, 0.4122], ["Si", 0.1667, 0.1667, 0.4122], ["Si", 0.3333, 0.5, 0.4122], ["Si", 0.5, 0.8333, 0.4122], ["Si", 0.5, 0.3333, 0.4122], ["Si", 0.6667, 0.6667, 0.4122], ["Si", 0.8333, 0.0, 0.4122], ["Si", 0.6667, 0.1667, 0.4122], ["Si", 0.8333, 0.5, 0.4122], ["Si", 0.0, 0.8333, 0.4122], ["Si", 0.0, 0.3333, 0.4122], ["C", 1.0, 0.5, 0.3993], ["C", 0.1667, 0.8333, 0.3993], ["C", 0.0, 0.0, 0.3993], ["C", 0.1667, 0.3333, 0.3993], ["C", 0.3333, 0.6667, 0.3993], ["C", 0.3333, 0.1667, 0.3993], ["C", 0.5, 0.5, 0.3993], ["C", 0.6667, 0.8333, 0.3993], ["C", 0.5, 1.0, 0.3993], ["C", 0.6667, 0.3333, 0.3993], ["C", 0.8333, 0.6667, 0.3993], ["C", 0.8333, 0.1667, 0.3993], ["Si", 1.0, 0.5, 0.3599], ["Si", 0.1667, 0.8333, 0.3599], ["Si", 0.0, 0.0, 0.3599], ["Si", 0.1667, 0.3333, 0.3599], ["Si", 0.3333, 0.6667, 0.3599], ["Si", 0.3333, 0.1667, 0.3599], ["Si", 0.5, 0.5, 0.3599], ["Si", 0.6667, 0.8333, 0.3599], ["Si", 0.5, 1.0, 0.3599], ["Si", 0.6667, 0.3333, 0.3599], ["Si", 0.8333, 0.6667, 0.3599], ["Si", 0.8333, 0.1667, 0.3599], ["C", 0.1667, 0.6667, 0.3468], ["C", 0.3333, 0.0, 0.3468], ["C", 0.1667, 0.1667, 0.3468], ["C", 0.3333, 0.5, 0.3468], ["C", 0.5, 0.8333, 0.3468], ["C", 0.5, 0.3333, 0.3468], ["C", 0.6667, 0.6667, 0.3468], ["C", 0.8333, 0.0, 0.3468], ["C", 0.6667, 0.1667, 0.3468], ["C", 0.8333, 0.5, 0.3468], ["C", 0.0, 0.8333, 0.3468], ["C", 0.0, 0.3333, 0.3468], ["H", 0.1667, 0.6667, 0.3246], ["H", 0.3333, 0.0, 0.3246], ["H", 0.1667, 0.1667, 0.3246], ["H", 0.3333, 0.5, 0.3246], ["H", 0.5, 0.8333, 0.3246], ["H", 0.5, 0.3333, 0.3246], ["H", 0.6667, 0.6667, 0.3246], ["H", 0.8333, 0.0, 0.3246], ["H", 0.6667, 0.1667, 0.3246], ["H", 0.8333, 0.5, 0.3246], ["H", 0.0, 0.8333, 0.3246], ["H", 0.0, 0.3333, 0.3246], ["Si", 0.0043, 0.5062, 0.0002], ["Si", 0.1677, 0.8375, 0.0021], ["Si", 0.9975, 0.9998, 0.0005], ["Si", 0.1652, 0.3302, 0.0006], ["Si", 0.339, 0.6674, 0.9986], ["Si", 0.3302, 0.1658, 0.9985], ["Si", 0.5007, 0.4989, 0.0078], ["Si", 0.6677, 0.8381, 0.9981], ["Si", 0.4969, 0.9976, 0.9975], ["Si", 0.6722, 0.3369, 0.9974], ["Si", 0.8346, 0.6663, 0.9996], ["Si", 0.8337, 0.1691, 0.9998], ["C", 0.1719, 0.6699, 0.0128], ["C", 0.3354, 0.0044, 0.013], ["C", 0.1662, 0.1662, 0.013], ["C", 0.3323, 0.4977, 0.0132], ["C", 0.5013, 0.8341, 0.0124], ["C", 0.5009, 0.3314, 0.0121], ["C", 0.6675, 0.6683, 0.0124], ["C", 0.833, 0.0021, 0.0128], ["C", 0.6656, 0.167, 0.0116], ["C", 0.8353, 0.5016, 0.0127], ["C", 0.9975, 0.8335, 0.0139], ["C", 0.0021, 0.3365, 0.013], ["Si", 0.1681, 0.6676, 0.052], ["Si", 0.3341, 0.0011, 0.0519], ["Si", 0.1662, 0.1658, 0.0522], ["Si", 0.3324, 0.4997, 0.0531], ["Si", 0.5003, 0.8344, 0.0515], ["Si", 0.5001, 0.3317, 0.0525], ["Si", 0.6673, 0.6677, 0.0527], ["Si", 0.8326, 0.0005, 0.0519], ["Si", 0.6663, 0.1664, 0.0512], ["Si", 0.834, 0.5001, 0.0519], ["Si", 0.9993, 0.833, 0.0525], ["Si", 0.9999, 0.3334, 0.0521], ["C", 0.1667, 0.5, 0.0652], ["C", 0.3333, 0.8333, 0.0652], ["C", 0.1667, 1.0, 0.0652], ["C", 0.3333, 0.3333, 0.0652], ["C", 0.5, 0.6667, 0.0652], ["C", 0.5, 0.1667, 0.0652], ["C", 0.6667, 0.5, 0.0652], ["C", 0.8333, 0.8333, 0.0652], ["C", 0.6667, 1.0, 0.0652], ["C", 0.8333, 0.3333, 0.0652], ["C", 0.0, 0.6667, 0.0652], ["C", 0.0, 0.1667, 0.0652], ["Si", 0.1667, 0.5, 0.1046], ["Si", 0.3333, 0.8333, 0.1046], ["Si", 0.1667, 1.0, 0.1046], ["Si", 0.3333, 0.3333, 0.1046], ["Si", 0.5, 0.6667, 0.1046], ["Si", 0.5, 0.1667, 0.1046], ["Si", 0.6667, 0.5, 0.1046], ["Si", 0.8333, 0.8333, 0.1046], ["Si", 0.6667, 1.0, 0.1046], ["Si", 0.8333, 0.3333, 0.1046], ["Si", 0.0, 0.6667, 0.1046], ["Si", 0.0, 0.1667, 0.1046], ["C", 0.1667, 0.6667, 0.1177], ["C", 0.3333, 0.0, 0.1177], ["C", 0.1667, 0.1667, 0.1177], ["C", 0.3333, 0.5, 0.1177], ["C", 0.5, 0.8333, 0.1177], ["C", 0.5, 0.3333, 0.1177], ["C", 0.6667, 0.6667, 0.1177], ["C", 0.8333, 0.0, 0.1177], ["C", 0.6667, 0.1667, 0.1177], ["C", 0.8333, 0.5, 0.1177], ["C", 0.0, 0.8333, 0.1177], ["C", 0.0, 0.3333, 0.1177], ["Si", 0.1667, 0.6667, 0.1569], ["Si", 0.3333, 0.0, 0.1569], ["Si", 0.1667, 0.1667, 0.1569], ["Si", 0.3333, 0.5, 0.1569], ["Si", 0.5, 0.8333, 0.1569], ["Si", 0.5, 0.3333, 0.1569], ["Si", 0.6667, 0.6667, 0.1569], ["Si", 0.8333, 0.0, 0.1569], ["Si", 0.6667, 0.1667, 0.1569], ["Si", 0.8333, 0.5, 0.1569], ["Si", 0.0, 0.8333, 0.1569], ["Si", 0.0, 0.3333, 0.1569], ["C", 1.0, 0.5, 0.1698], ["C", 0.1667, 0.8333, 0.1698], ["C", 0.0, 0.0, 0.1698], ["C", 0.1667, 0.3333, 0.1698], ["C", 0.3333, 0.6667, 0.1698], ["C", 0.3333, 0.1667, 0.1698], ["C", 0.5, 0.5, 0.1698], ["C", 0.6667, 0.8333, 0.1698], ["C", 0.5, 1.0, 0.1698], ["C", 0.6667, 0.3333, 0.1698], ["C", 0.8333, 0.6667, 0.1698], ["C", 0.8333, 0.1667, 0.1698], ["Si", 1.0, 0.5, 0.2091], ["Si", 0.1667, 0.8333, 0.2091], ["Si", 0.0, 0.0, 0.2091], ["Si", 0.1667, 0.3333, 0.2091], ["Si", 0.3333, 0.6667, 0.2091], ["Si", 0.3333, 0.1667, 0.2091], ["Si", 0.5, 0.5, 0.2091], ["Si", 0.6667, 0.8333, 0.2091], ["Si", 0.5, 1.0, 0.2091], ["Si", 0.6667, 0.3333, 0.2091], ["Si", 0.8333, 0.6667, 0.2091], ["Si", 0.8333, 0.1667, 0.2091], ["C", 0.1667, 0.6667, 0.2222], ["C", 0.3333, 0.0, 0.2222], ["C", 0.1667, 0.1667, 0.2222], ["C", 0.3333, 0.5, 0.2222], ["C", 0.5, 0.8333, 0.2222], ["C", 0.5, 0.3333, 0.2222], ["C", 0.6667, 0.6667, 0.2222], ["C", 0.8333, 0.0, 0.2222], ["C", 0.6667, 0.1667, 0.2222], ["C", 0.8333, 0.5, 0.2222], ["C", 0.0, 0.8333, 0.2222], ["C", 0.0, 0.3333, 0.2222], ["H", 0.1667, 0.6667, 0.2445], ["H", 0.3333, 0.0, 0.2445], ["H", 0.1667, 0.1667, 0.2445], ["H", 0.3333, 0.5, 0.2445], ["H", 0.5, 0.8333, 0.2445], ["H", 0.5, 0.3333, 0.2445], ["H", 0.6667, 0.6667, 0.2445], ["H", 0.8333, 0.0, 0.2445], ["H", 0.6667, 0.1667, 0.2445], ["H", 0.8333, 0.5, 0.2445], ["H", 0.0, 0.8333, 0.2445], ["H", 0.0, 0.3333, 0.2445], ["O", 0.1604, 0.8297, 0.6023], ["Sr", 0.7707, 0.24, 0.6396], ["O", 0.8133, 0.5177, 0.8217], ["O", 0.5833, 0.2206, 0.8266], ["O", 0.8757, 0.6821, 0.7069], ["O", 0.9981, 0.3631, 0.733], ["O", 0.0957, 0.7126, 0.8206], ["O", 0.1354, 0.6225, 0.695], ["O", 0.4562, 0.8236, 0.7082], ["O", 0.0861, 0.114, 0.914], ["O", 0.3903, 0.0806, 0.6902], ["O", 0.6695, 0.1134, 0.8994], ["O", 0.7042, 0.4194, 0.7474], ["Ga", 0.3929, 0.48, 0.827], ["Sr", 0.5609, 0.77, 0.7642], ["Sr", 0.2542, 0.7061, 0.853], ["O", 0.0614, 0.0164, 0.7087], ["O", 0.6632, 0.8384, 0.6037], ["Ga", 0.0281, 0.4058, 0.6958], ["O", 0.6574, 0.5066, 0.6555], ["O", 0.03, 0.7848, 0.9186], ["Sr", 0.5282, 0.634, 0.9359], ["O", 0.3597, 0.3784, 0.9181], ["O", 0.6638, 0.3323, 0.6035], ["Ga", 0.2579, 0.0622, 0.7202], ["Ga", 0.3344, 0.431, 0.7175], ["Ga", 0.5539, 0.7396, 0.6895], ["Sr", 0.1367, 0.9531, 0.8823], ["Sr", 0.3331, 0.4906, 0.6384], ["O", 0.6758, 0.8361, 0.9649], ["O", 0.7547, 0.8789, 0.6905], ["Ga", 0.9678, 0.5682, 0.7976], ["Ga", 0.3919, 0.1756, 0.8344], ["O", 0.3327, 0.2063, 0.868], ["Ga", 0.1283, 0.189, 0.6861], ["O", 0.2864, 0.4096, 0.7551], ["O", 0.9519, 0.1972, 0.6812], ["Sr", 0.6098, 0.371, 0.6985], ["O", 0.2813, 0.1166, 0.7592], ["Ga", 0.0082, 0.6697, 0.6179], ["O", 0.8281, 0.653, 0.6033], ["Ga", 0.4659, 0.3771, 0.8866], ["O", 0.8498, 0.1836, 0.9658], ["Ga", 0.2199, 0.2239, 0.94], ["O", 0.347, 0.6476, 0.9656], ["O", 0.3571, 0.2984, 0.81], ["Sr", 0.6119, 0.4349, 0.7919], ["Ga", 0.5052, 0.001, 0.6908], ["O", 0.1592, 0.3247, 0.9656], ["Ga", 0.0453, 0.3135, 0.8173], ["O", 0.3508, 0.6805, 0.6052], ["Ga", 0.94, 0.661, 0.8475], ["Sr", 0.8104, 0.8165, 0.6416], ["O", 0.6348, 0.394, 0.8977], ["Ga", 0.002, 0.8413, 0.9514], ["O", 0.3253, 0.9852, 0.8264], ["O", 0.5135, 0.5831, 0.7112], ["O", 0.9913, 0.57, 0.8733], ["O", 0.9951, 0.9898, 0.6031], ["Ga", 0.875, 0.8809, 0.7233], ["Sr", 0.229, 0.8776, 0.7799], ["O", 0.3132, 0.2565, 0.7069], ["O", 0.5444, 0.9887, 0.6538], ["Sr", 0.7773, 0.312, 0.864], ["Ga", 0.1337, 0.4553, 0.7599], ["O", 0.2321, 0.8845, 0.7303], ["Ga", 0.6505, 0.481, 0.6195], ["O", 0.8384, 0.6756, 0.9656], ["O", 0.0151, 0.744, 0.6518], ["O", 0.1673, 0.3275, 0.603], ["O", 0.0141, 0.5091, 0.966], ["O", 0.4799, 0.9857, 0.9643], ["Ga", 0.9718, 0.6298, 0.6826], ["O", 0.8844, 0.4291, 0.6773], ["O", 0.9938, 0.5039, 0.6044], ["Sr", 0.2647, 0.7702, 0.9359], ["O", 0.9365, 0.2282, 0.8468], ["Ga", 0.5371, 0.9381, 0.8856], ["O", 0.5255, 0.7228, 0.6523], ["O", 0.553, 0.9836, 0.7847], ["O", 0.1587, 0.8453, 0.9688], ["O", 0.4877, 0.9855, 0.6031], ["Sr", 0.3137, 0.0021, 0.6394], ["Ga", 0.5201, 0.0205, 0.8196], ["Sr", 0.7697, 0.2003, 0.759], ["O", 0.5385, 0.9067, 0.8466], ["O", 0.3153, 0.161, 0.6027], ["Ga", 0.5159, 0.8483, 0.624], ["O", 0.0019, 0.4182, 0.7902], ["Ga", 0.26, 0.7373, 0.722], ["O", 0.504, 0.4965, 0.6029], ["Sr", 0.8674, 0.525, 0.9227], ["Sr", 0.5286, 0.1752, 0.9313], ["O", 0.8414, 0.1603, 0.6034], ["Sr", 0.6731, 0.7681, 0.8511], ["Sr", 0.1297, 0.3125, 0.8814], ["O", 0.9925, 0.66, 0.7651], ["O", 0.3274, 0.1775, 0.9643], ["O", 0.2073, 0.4094, 0.6882], ["Ga", 0.006, 0.3474, 0.9504], ["O", 0.4734, 0.5151, 0.8624], ["O", 0.1835, 0.1557, 0.6524], ["Ga", 0.2358, 0.2378, 0.776], ["O", 0.9944, 0.3651, 0.9143], ["O", 0.7803, 0.7487, 0.7514], ["Ga", 0.147, 0.1573, 0.6161], ["O", 0.9121, 0.808, 0.8566], ["Sr", 0.8052, 0.0169, 0.9275], ["Ga", 0.8018, 0.0704, 0.7033], ["O", 0.0679, 0.2194, 0.7879], ["O", 0.9988, 0.9979, 0.9663], ["O", 0.2677, 0.6528, 0.755], ["O", 0.346, 0.8877, 0.8923], ["O", 0.6767, 0.1412, 0.7064], ["O", 0.6756, 0.35, 0.9644], ["O", 0.594, 0.8098, 0.8997], ["Ga", 0.837, 0.6137, 0.7432], ["O", 0.2172, 0.4642, 0.8335], ["O", 0.5371, 0.6179, 0.8061], ["O", 0.8163, 0.0138, 0.7383]]}, "definitions": "The barrier for holes is the channel's valence edge less the insulator's, and that for electrons is the insulator's conduction edge less the channel's. By our own rule, the glass's valence edge passes over one filled level for every 20 anions, which in oxides usually puts it 0.2 to 0.7 eV under the highest, and with nitrogen can put it further. Its conduction edge passes over up to as many empty levels that are spread over fewer than ten atoms.", "run_times": ["r²SCAN and HSE06 on the channel's crystal (8 atoms): 8 s on 16 vCPUs (Intel Xeon).", "melt, quench and vibrations of the glass with PET-MAD, 6 runs (115 atoms): 1,985 to 2,246 s each on 4 vCPUs (AMD EPYC).", "r²SCAN relaxation of the glass in the DFT code, 6 runs (115 atoms): 296 to 980 s each on 16 vCPUs (AMD EPYC, Intel Xeon).", "levels of the glass in the DFT code, once with HSE06 and twice with dielectric-dependent PBE0, 6 runs (115 atoms): 406 to 691 s each on 16 vCPUs (AMD EPYC, Intel Xeon).", "melt and quench of the insulator on the channel with PET-MAD, 10 runs (288 atoms): 1,038 to 6,557 s each on 16 vCPUs (AMD EPYC).", "r²SCAN relaxation of the stack in the DFT code, 10 runs (384 atoms): 240 to 430 s each on 16 vCPUs (AMD EPYC)."]}